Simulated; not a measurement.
{"title": "Ge₂H₆(g) → GeH₃* + GeH₃*, at the two atoms of one dimer (bare Ge and bare Ga) on otherwise H-covered Ge(001)-2×1", "sort": "dissociative adsorption", "process": "epitaxy on Ge from the vapour, or its doping, pretreatment or contamination", "equation": "Ge₂H₆(g) → GeH₃* + GeH₃*", "surface": "H-covered Ge(001)-2×1: rows of dimers, eight to a cell. Each dangling bond bears H, except at the reacting site. The site is the two atoms of one dimer (Ge and Ga), which are bare. What it costs to uncover a site isn't counted. In the equation, * marks a group on the surface.", "molecules": ["digermane"], "series": [{"series": "dissociative adsorption, as the site's atoms change (reaction: Ge₂H₆(g) → GeH₃* + GeH₃*; crystal: Ge; face: (001)-2×1; cover of the other sites: H; site: the two atoms of one dimer)", "what_changes": "the site's atoms", "here": "at the two atoms of one dimer (bare Ge and bare Ga)"}, {"series": "dissociative adsorption, as the reaction changes (crystal: Ge; face: (001)-2×1; cover of the other sites: H; at the two atoms of one dimer (bare Ge and bare Ga))", "what_changes": "the reaction", "here": "Ge₂H₆(g) → GeH₃* + GeH₃*"}], "method": {"slab": "The slab has 7 atomic layers, and was built at the bulk's r²SCAN+rVV10 lattice constants. Its lowest two layers are held, as is the underside's ending of H. The top's reconstruction and cover were chosen, and weren't tested against others. For this record DFT relaxed all but the 64 held atoms of the slab's 158 (GaGe₁₁₁H₄₆), in a periodic cell of 16.00 by 16.00 Å at 90° (2.56 nm²) that is 27.5 Å high.", "dft": "Plane-wave PAW DFT in our DFT code, with a cutoff of 510 eV (around which the plane waves fade out), the single k-point (0.25, 0.25), Gaussian smearing of 0.02 eV and a dipole correction. Each gas is one molecule in a box, at the same cutoff. Structures were converged on r²SCAN+rVV10's own forces, to 0.03 eV/Å unless a doubt says otherwise, by our optimiser, in which a learned potential only chooses the next point. Each energy is then a single point with a search for lower electronic states, magnetic ones included. The values in HSE06-D3(BJ), rev-vdW-DF2 and RPBE are such single points on r²SCAN+rVV10's structures, and not those methods' own minima or saddles. RPBE has no dispersion term, so can put a state that dispersion binds, as it does a large adsorbed molecule, far too high.", "search": "Paths were searched with the potential PET-MAD (PET-MAD-S 1.6, learned from r²SCAN without spin), with D3(BJ) added. From 2 choices of reacting atoms it relaxed 150 poses with the bonds half made, tried to climb from 22 of them to saddles, and drove the bonds from 10 other starts, and found 16 paths, repeats included. The choices were of these sorts: GeH₃ goes to the Ge atom and GeH₃ to the Ga atom; GeH₃ goes to the Ga atom and GeH₃ to the Ge atom. 3 of the lowest paths were then tried in DFT. The record gives one that runs downhill from the gas if there is one, and otherwise the lowest, preferring those without side reactions. Each saddle has a negative curvature in DFT, and was followed down on both sides. A lower path, or another reaction altogether, may exist. Any barrier between the gas and the path's start wasn't searched for in DFT.", "clusters": "A value “on a cluster” is the slab's in HSE06-D3(BJ), plus the named method's less HSE06-D3(BJ)'s on H18GaGe10, which is cut from each structure around the reacting atoms, with H on its 12 cut bonds. A gas is its own cluster. Those runs are our DFT code's, all-electron and scalar-relativistic, with the functionals in x2c-TZVPPall with added diffuse functions, and with no counterpoise correction. Whatever the cluster leaves out, such as most of a molecule's binding by dispersion, stays the hybrid's. As a test of the cut, the change from r²SCAN+rVV10 to HSE06-D3(BJ) in the barrier differs by 0.04 eV between cluster and slab, or 5% of that value.", "zero_point_terms": "They are harmonic, from the vibrations of 14 atoms at and around the reacting bonds, with all the others held. Each is for r²SCAN+rVV10's own states, and needn't suit a method whose value is between others.", "warnings": "The optimiser's points go through the program's interface for dynamics, which can warn of a trajectory's energy whenever the search jumps to an unrelated structure. A real change of electronic state at a given structure shows against its single point, and is then listed as a doubt."}, "known_errors": ["This sort of step missed our check against measurements. Against 3 measured activation energies of hydrides' and HCl's sticking on Si(001) and Ge(001), with zero-point terms added and the lowest of our mechanisms for each, r²SCAN+rVV10 was off by 0.33 eV on average (98% of their mean size), and too low in each. On the same structures the error was 0.26 eV (77%) in HSE06-D3(BJ), 0.21 eV (62%) in rev-vdW-DF2, 0.19 eV (57%) in RPBE. An apparent activation energy of sticking is only a rough measure of the saddle's energy from the gas.", "In 94 random steps of this kind, a second search with two to four times the tries found a path more than 0.1 eV lower, or one with no barrier, in 6, where barriers averaged 1.0 eV. Six slower ones hadn't ended, and neither search can find a mechanism that wasn't among its routes.", "On our structures, mostly of non-metals, VASP's single points repeated 133 of r²SCAN+rVV10's barriers to 0.008 eV on average (1% of their mean size), and 159 reaction energies to 0.012 eV (1%). A finer k-mesh moved such values by under 0.01 eV on average (under 1%), and by 0.17 eV at most.", "Energies are electronic ones, extrapolated to no smearing, with no zero-point, thermal or entropy terms and no spin–orbit coupling. They hold for this slab and coverage, and the slab's size wasn't varied for this case."], "reacting_bonds": {"site_and_mechanism": "GeH₃ goes to the Ge atom and GeH₃ to the Ga atom", "bonds_to_form": ["Ge159–Ge11", "Ge160–Ga12"], "bonds_to_break": ["Ge159–Ge160"]}, "outcome": "One saddle was found on the path.", "values": [{"quantity": "barrier", "definition": "The energy of the saddle less that of the adsorbed complex. The path itself starts 0.08 eV above the latter, and no barrier between those two was calculated.", "eV": {"r²SCAN+rVV10": 0.78, "HSE06-D3(BJ)": 0.83, "rev-vdW-DF2": 0.73, "RPBE": 0.68, "ωB97M-V on a cluster": 1.0}, "agreement": "The slab's 3 methods with dispersion span 0.10 eV, or 13% of r²SCAN+rVV10's value.", "zero_point_term_to_add_eV": {"r²SCAN+rVV10": -0.08}}, {"quantity": "saddle's energy from the gas", "definition": "The energy of the saddle less that of the reactants apart. It's negative where the saddle lies below the gas's level.", "eV": {"r²SCAN+rVV10": 0.22, "HSE06-D3(BJ)": 0.08, "rev-vdW-DF2": 0.27, "RPBE": 0.91, "ωB97M-V on a cluster": 0.34}, "agreement": "The slab's 3 methods with dispersion agree on the sign, and span 0.19 eV, or 86% of r²SCAN+rVV10's value. RPBE, without dispersion, has the same sign as r²SCAN+rVV10.", "zero_point_term_to_add_eV": {"r²SCAN+rVV10": -0.06}}, {"quantity": "reverse barrier", "definition": "The energy of the saddle less that of the path's end.", "eV": {"r²SCAN+rVV10": 1.42, "HSE06-D3(BJ)": 1.39, "rev-vdW-DF2": 1.48, "RPBE": 1.61, "ωB97M-V on a cluster": null}, "agreement": "The slab's 3 methods with dispersion span 0.09 eV, or 6% of r²SCAN+rVV10's value.", "zero_point_term_to_add_eV": {"r²SCAN+rVV10": -0.04}}, {"quantity": "largest rise", "definition": "Each method's own largest rise from one state to a later one, between the reactants and the products, among the states that it calculated. In r²SCAN+rVV10 it's from the adsorbed complex to the saddle.", "eV": {"r²SCAN+rVV10": 0.78, "HSE06-D3(BJ)": 0.83, "rev-vdW-DF2": 0.73, "RPBE": 0.91, "ωB97M-V on a cluster": 1.0}, "agreement": "The slab's 3 methods with dispersion span 0.10 eV, or 13% of r²SCAN+rVV10's value.", "zero_point_term_to_add_eV": {"r²SCAN+rVV10": -0.08}}, {"quantity": "adsorption energy", "definition": "The energy of the adsorbed complex less that of the reactants apart. It's negative where the gas binds, before it reacts. Only places near the reacting sites were searched.", "eV": {"r²SCAN+rVV10": -0.55, "HSE06-D3(BJ)": -0.75, "rev-vdW-DF2": -0.47, "RPBE": 0.23, "ωB97M-V on a cluster": -0.66}, "agreement": "The slab's 3 methods with dispersion agree on the sign, and span 0.28 eV, or 51% of r²SCAN+rVV10's value. RPBE, without dispersion, has the opposite sign to r²SCAN+rVV10.", "zero_point_term_to_add_eV": {"r²SCAN+rVV10": 0.02}}, {"quantity": "reaction energy", "definition": "The energy of the path's end less that of the reactants apart. It's negative where the step releases energy. The product is the minimum in which this path ends, and may not be the lowest.", "eV": {"r²SCAN+rVV10": -1.2, "HSE06-D3(BJ)": -1.3, "rev-vdW-DF2": -1.22, "RPBE": -0.7, "ωB97M-V on a cluster": null}, "agreement": "The slab's 3 methods with dispersion agree on the sign, and span 0.10 eV, or 8% of r²SCAN+rVV10's value. RPBE, without dispersion, has the same sign as r²SCAN+rVV10.", "zero_point_term_to_add_eV": {"r²SCAN+rVV10": -0.02}}], "rate_constants": {"about": "log₁₀ of rates in s⁻¹ over one saddle at one site, by harmonic transition-state theory. Each takes its method's energies, and r²SCAN+rVV10's quantum vibrations of the atoms that the zero-point terms cover, with those under 50 cm⁻¹ raised to that. The spread is that of the methods with dispersion. It isn't the whole error, since tunnelling, other paths, anharmonic motion and the other atoms' entropy are left out. None is given where a barrier is too low for the theory, or from a molecule that the method binds by under 3kT. They haven't been checked against measurements, and aren't rates of growth or etching.", "tables": [{"of": "From the gas over the saddle. It's for a free site and an ideal gas at 1 Torr, and holds while adsorbed molecules mostly desorb again. None is given where they would mostly fill the site.", "rates": [{"celsius": 300, "log10_per_second": {"r²SCAN+rVV10": -0.3, "HSE06-D3(BJ)": 0.9, "rev-vdW-DF2": -0.6, "RPBE": -6.3, "ωB97M-V on a cluster": -1.3}, "spread_in_decades": 2.2}, {"celsius": 400, "log10_per_second": {"r²SCAN+rVV10": 0.1, "HSE06-D3(BJ)": 1.1, "rev-vdW-DF2": -0.2, "RPBE": -5.1, "ωB97M-V on a cluster": -0.8}, "spread_in_decades": 1.9}, {"celsius": 500, "log10_per_second": {"r²SCAN+rVV10": 0.4, "HSE06-D3(BJ)": 1.2, "rev-vdW-DF2": 0.1, "RPBE": -4.1, "ωB97M-V on a cluster": -0.4}, "spread_in_decades": 1.6}]}, {"of": "From the adsorbed complex over the saddle. The molecule can desorb instead, so this doesn't rank gases by how readily they react.", "rates": [{"celsius": 300, "log10_per_second": {"r²SCAN+rVV10": 6.4, "HSE06-D3(BJ)": 5.9, "rev-vdW-DF2": 6.8, "RPBE": null, "ωB97M-V on a cluster": 4.4}, "spread_in_decades": 2.4}, {"celsius": 400, "log10_per_second": {"r²SCAN+rVV10": 7.4, "HSE06-D3(BJ)": 7.0, "rev-vdW-DF2": 7.7, "RPBE": null, "ωB97M-V on a cluster": 5.7}, "spread_in_decades": 2.0}, {"celsius": 500, "log10_per_second": {"r²SCAN+rVV10": 8.1, "HSE06-D3(BJ)": 7.7, "rev-vdW-DF2": 8.3, "RPBE": null, "ωB97M-V on a cluster": 6.6}, "spread_in_decades": 1.7}]}, {"of": "Backwards from the path's end over the saddle.", "rates": [{"celsius": 300, "log10_per_second": {"r²SCAN+rVV10": -0.7, "HSE06-D3(BJ)": -0.4, "rev-vdW-DF2": -1.2, "RPBE": -2.3}, "spread_in_decades": 0.8}, {"celsius": 400, "log10_per_second": {"r²SCAN+rVV10": 1.1, "HSE06-D3(BJ)": 1.4, "rev-vdW-DF2": 0.7, "RPBE": -0.3}, "spread_in_decades": 0.7}, {"celsius": 500, "log10_per_second": {"r²SCAN+rVV10": 2.4, "HSE06-D3(BJ)": 2.7, "rev-vdW-DF2": 2.0, "RPBE": 1.2}, "spread_in_decades": 0.7}]}]}, "notes": ["HSE06-D3(BJ)'s values, and those on a cluster that build on them, are less sure, since the program warned of the path's end (gap may close).", "ωB97M-V on a cluster gave no energy for the path's end. A closed shell or a doublet on the cluster can't stand for the slab's spin."], "states": {"about": "All of these are r²SCAN+rVV10's, unless a key names another method. An atom's number is its place in the cell, and a bonded neighbour is any atom within about 1.3 times the sum of the covalent radii, which at a saddle can be a mere contact. Energies count from the surface before the step, with any arriving gas far away. An imaginary wavenumber is from DFT's curvature along a direction that the optimiser's model gave, so its size is a lower limit. Stiff vibrations are the harmonic ones above 1300 cm⁻¹, of the atoms around the reacting bonds alone. Bader's charges are left out where their basins were doubtful, and on a slab with covalent bonds between like atoms, where their signs can mislead. Löwdin's are on another scale, and are too positive by the electrons that their orbitals miss, as their mean shows. Atoms' moments are Hirshfeld's. A slab's gap and edges are those of the whole thin slab at its k-points, surface states and underside included, so they aren't the material's own. Those points omit Γ, so they can overstate even the slab's gap, and serve only to compare states. Where a molecule has no bound empty level, its LUMO is a state of its box. The dipole is the whole cell's, and is positive where its positive end is on top.", "in_order": [{"state": "the surface before the step", "is": "a minimum", "bonded_neighbours_Å": {"Ge11": "Ge27 2.45, Ge23 2.45, Ga12 2.48", "Ga12": "Ge28 2.41, Ge24 2.41, Ge11 2.48"}, "loewdin_charges_e": {"Ge11": -0.02, "Ga12": 0.13, "mean of all atoms": 0.03}, "moments_muB": {"cell": 1.0, "Ge11": 0.53}, "gap_eV": {"r²SCAN+rVV10": 0.83, "HSE06-D3(BJ)": 1.15}, "band_edges_from_the_vacuum_eV": {"r²SCAN+rVV10": {"highest_filled": -4.98, "lowest_empty": -4.15}, "HSE06-D3(BJ)": {"highest_filled": -5.12, "lowest_empty": -3.97}}, "dipole_e_Å": 0.23}, {"state": "the arriving gas", "is": "a molecule of Ge₂H₆", "lengths_Å": {"Ge159–Ge160": 2.4}, "stiff_vibrations_per_cm": [2136, 2141, 2145, 2146, 2155, 2156], "bonded_neighbours_Å": {"Ge159": "H166 1.52, H165 1.52, H164 1.52, Ge160 2.40", "Ge160": "H162 1.52, H163 1.52, H161 1.52, Ge159 2.40"}, "loewdin_charges_e": {"Ge159": 0.28, "Ge160": 0.28, "mean of all atoms": 0.04}, "homo_lumo_gap_eV": {"r²SCAN+rVV10": 6.99, "HSE06-D3(BJ)": 7.16}}, {"state": "the adsorbed complex", "is": "a minimum off the path, the lowest that was found with the gas whole, which may lie at another site", "energy_eV": -0.55, "lengths_Å": {"Ge159–Ge160": 2.4, "H166–Ga12": 1.96, "Ge159–Ga12": 3.24}, "stiff_vibrations_per_cm": [1838, 2133, 2141, 2152, 2162, 2163], "bonded_neighbours_Å": {"Ga12": "H166 1.96, Ge28 2.42, Ge24 2.42, Ge11 2.50", "Ge159": "H165 1.52, H164 1.52, H166 1.58, Ge160 2.40", "Ge160": "H161 1.52, H162 1.52, H163 1.52, Ge159 2.40", "H166": "Ge159 1.58, Ga12 1.96"}, "loewdin_charges_e": {"Ga12": 0.06, "Ge159": 0.35, "Ge160": 0.28, "H166": -0.05, "mean of all atoms": 0.03}, "moments_muB": {"cell": 1.0, "Ge11": 0.54}, "gap_eV": {"r²SCAN+rVV10": 0.87, "HSE06-D3(BJ)": 1.2}, "dipole_e_Å": 0.5, "other_bonds_since_the_reactants": "Ga12–H166 formed"}, {"state": "the path's start", "is": "a minimum", "energy_eV": -0.47, "lengths_Å": {"Ge159–Ge11": 3.95, "Ge160–Ga12": 3.17, "Ge159–Ge160": 2.4}, "other_bonds_since_the_reactants": "Ga12–H163 formed"}, {"state": "the saddle", "is": "a saddle", "energy_eV": 0.22, "lengths_Å": {"Ge159–Ge11": 2.67, "Ge160–Ga12": 3.05, "Ge159–Ge160": 2.61}, "angles_deg": {"Ge160–Ge159–Ge11": 76, "Ge159–Ge160–Ga12": 97}, "imaginary_wavenumber_per_cm": 174, "stiff_vibrations_per_cm": [1612, 1896, 1995, 2016, 2102, 2138], "bonded_neighbours_Å": {"Ge11": "Ge23 2.44, Ge27 2.45, Ge159 2.67, Ga12 2.48", "Ga12": "H163 1.91, Ge28 2.41, Ge24 2.41, Ge11 2.48, Ge160 3.05", "Ge159": "H165 1.52, H164 1.55, H166 1.56, Ge160 2.61, Ge11 2.67", "Ge160": "H162 1.53, H161 1.55, H163 1.62, Ge159 2.61, Ga12 3.05"}, "loewdin_charges_e": {"Ge11": -0.01, "Ga12": 0.05, "Ge159": 0.23, "Ge160": 0.34, "mean of all atoms": 0.03}, "moments_muB": {"cell": 1.0, "Ge160": 0.24, "Ge11": 0.22}, "gap_eV": {"r²SCAN+rVV10": 0.66, "HSE06-D3(BJ)": 0.96}, "dipole_e_Å": 0.34, "other_bonds_since_the_reactants": "Ga12–H163 formed"}, {"state": "the path's end", "is": "a minimum", "energy_eV": -1.2, "lengths_Å": {"Ge159–Ge11": 2.42, "Ge160–Ga12": 2.42, "Ge159–Ge160": 4.67}, "stiff_vibrations_per_cm": [2091, 2104, 2107, 2111, 2127, 2130], "bonded_neighbours_Å": {"Ge11": "Ge159 2.42, Ge27 2.46, Ge23 2.46, Ga12 2.50", "Ga12": "Ge160 2.42, Ge24 2.50, Ge11 2.50, Ge28 2.55", "Ge159": "H165 1.53, H164 1.53, H166 1.53, Ge11 2.42", "Ge160": "H161 1.53, H162 1.53, H163 1.53, Ga12 2.42"}, "loewdin_charges_e": {"Ge11": -0.03, "Ga12": -0.06, "Ge159": 0.27, "Ge160": 0.19, "mean of all atoms": 0.03}, "moments_muB": {"cell": 1.0, "Ge28": 0.13}, "gap_eV": {"r²SCAN+rVV10": 0.14, "HSE06-D3(BJ)": 0.33}, "dipole_e_Å": -0.06}]}, "structures": {"about": "Positions in Å of the reacting groups and the atoms that hold them, with the vacuum along +z. The slab is periodic in its plane, so two bonded atoms may be printed a cell apart. The minima and saddles are r²SCAN+rVV10's.", "the path's start": "Ge11 8.68 8.00 15.42; Ga12 11.17 8.00 15.14; Ge23 8.09 6.02 14.10; Ge24 11.93 5.95 14.11; Ge27 8.09 9.98 14.10; Ge28 11.93 10.05 14.12; Ge159 9.72 9.19 19.03; Ge160 11.35 7.59 18.28; H161 12.59 7.48 19.17; H162 10.79 6.20 17.99; H163 11.95 8.11 16.91; H164 10.05 9.58 20.47; H165 9.80 10.42 18.14; H166 8.33 8.58 18.96", "the saddle": "Ge11 8.73 8.00 15.28; Ga12 11.20 8.00 15.16; Ge23 8.09 5.98 14.07; Ge24 11.94 5.95 14.13; Ge27 8.08 10.02 14.07; Ge28 11.93 10.06 14.12; Ge159 7.89 8.21 17.81; Ge160 10.38 7.48 18.04; H161 11.02 7.70 19.43; H162 10.47 5.99 17.70; H163 11.47 8.14 17.04; H164 7.73 7.39 19.11; H165 7.96 9.69 18.18; H166 6.48 7.96 17.19", "the path's end": "Ge11 8.73 8.01 15.43; Ga12 11.23 8.01 15.56; Ge23 8.12 6.04 14.09; Ge24 11.89 6.09 14.10; Ge27 8.11 9.97 14.09; Ge28 11.89 9.97 14.07; Ge159 7.57 8.02 17.55; Ge160 12.23 8.23 17.75; H161 11.48 9.25 18.62; H162 12.23 6.91 18.53; H163 13.68 8.70 17.66; H164 7.93 6.78 18.35; H165 7.97 9.25 18.36; H166 6.05 8.05 17.35"}, "run_times": ["relaxations with the learned potential PET-MAD and D3(BJ) (158 atoms): 37 s on 8 vCPUs (Intel Xeon).", "search for the step's paths with the learned potential PET-MAD and D3(BJ) (166 atoms): 4,071 s on 16 vCPUs (AMD EPYC).", "r²SCAN+rVV10 relaxation in our DFT code, with the learned potential PET-MAD choosing the steps, 5 runs (158 to 166 atoms): 910 to 1,222 s each on 16 vCPUs (AMD EPYC, Intel Xeon).", "r²SCAN+rVV10 single point in our DFT code, with a search for lower electronic states, 8 runs (158 to 166 atoms): 373 to 1,219 s each on 16 vCPUs (AMD EPYC, Intel Xeon).", "r²SCAN+rVV10 relaxation of a molecule in our DFT code, with the learned potential PET-MAD choosing the steps (8 atoms): 21 s on 8 vCPUs (AMD EPYC).", "r²SCAN+rVV10 single point of a molecule in our DFT code, with a search for lower electronic states (8 atoms): 20 s on 8 vCPUs (AMD EPYC).", "r²SCAN+rVV10 search for saddles and their ends in our DFT code, with the learned potential PET-MAD choosing the steps (166 atoms): 12,612 s on 16 vCPUs (Intel Xeon).", "rev-vdW-DF2 single point of a molecule in our DFT code, with a search for lower electronic states (8 atoms): 14 s on 8 vCPUs (AMD EPYC).", "RPBE single point of a molecule in our DFT code, with a search for lower electronic states (8 atoms): 6 s on 8 vCPUs (AMD EPYC).", "HSE06-D3(BJ) single point of a molecule in our DFT code, with a search for lower electronic states (8 atoms): 18 s on 8 vCPUs (AMD EPYC).", "rev-vdW-DF2 single point in our DFT code, with a search for lower electronic states (158 atoms): 336 s on 16 vCPUs (AMD EPYC).", "RPBE single point in our DFT code, with a search for lower electronic states (158 atoms): 358 s on 16 vCPUs (AMD EPYC).", "HSE06-D3(BJ) single point in our DFT code, with a search for lower electronic states (158 atoms): 43 s on one H100.", "rev-vdW-DF2 single points on 3 structures in our DFT code, with a search for lower electronic states (166 atoms): 1,237 s on 16 vCPUs (AMD EPYC).", "RPBE single points on 3 structures in our DFT code, with a search for lower electronic states (166 atoms): 1,344 s on 16 vCPUs (AMD EPYC).", "HSE06-D3(BJ) single points on 3 structures in our DFT code, with a search for lower electronic states (166 atoms): 157 s on one H100.", "r²SCAN+rVV10 force constants by finite differences in our DFT code, 4 runs (158 to 166 atoms): 4,774 to 5,710 s each on 16 vCPUs (AMD EPYC, Intel Xeon Platinum 8488C).", "r²SCAN+rVV10 force constants by finite differences in our DFT code (8 atoms): 106 s on 8 vCPUs (AMD EPYC).", "single points of a molecule or a capped cluster in HSE06-D3(BJ), ωB97M-V, r²SCAN+rVV10, in a triple-zeta basis, in our DFT code, 2 runs (8 to 21 atoms): 7 to 73 s each on 8 vCPUs (AMD EPYC).", "single points of a molecule or a capped cluster in HSE06-D3(BJ), ωB97M-V, r²SCAN+rVV10, in a triple-zeta basis, in our DFT code, 2 runs (29 atoms): 87 to 107 s each on 16 vCPUs (Intel Xeon, Intel Xeon 6975P-C)."]}